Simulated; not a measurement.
{"formula": "Zn4BeS5", "space_group": "I-4m2", "property": "point defect", "of": {"defect": "Li on Be's site"}, "method": {"name": "DD-RSH-CAM supercell at one k-point, with the atoms held where r²SCAN left them after a search in PBEsol, and corrected for its size", "program": "VASP 6.6.1, with our DFT code for the band gap and the permittivities, and pydefect 0.10.1 for the correction", "known_error": "Four deep acceptors' levels were 0.4 to 1.2 eV deeper than measured."}, "notes": ["Charges from +1 to −1 were calculated, in a supercell of 90 atoms whose images lie 11.2 Å apart. There, at one mean-value k-point, away from Γ, VASP relaxed nine defect structures with PBEsol, and then, with r²SCAN, the best at each charge that the defect held. A relaxation stops, often at its first step in the second functional, once it is predicted to gain under 4 meV more in the first or 8 meV in the second, and that gain is counted. One that runs out of steps may have up to 50 meV left. The size correction (after Kumagai and Oba) uses a static permittivity of 8.2 to 8.5 by axis.", "This Li has no valence electron left to give once the defect's charge is −1, so at +1 the further holes are on the host's atoms. Only the nearest neighbours are listed, so longer bonds may be left out.", "The remaining notes are on the crystal's structure and ground state.", "The gap in r²SCAN is typically 20 to 30% too narrow, by our tests."], "caution": "Some of these results are doubtful; see the notes after them.", "structure": {"cell": {"a": 3.726, "c": 26.625}, "sites": [["Zn", "4e", 0, 0, 0.1981], ["Zn", "4e", 0, 0, 0.4057], ["Be", "2a", 0, 0, 0], ["S", "2c", 0, 0.5, 0.25], ["S", "4f", 0, 0.5, 0.042], ["S", "4f", 0, 0.5, 0.6462]], "relaxed_in": "r²SCAN", "starting_structure": "a calculated one, made by putting other elements into a structure from the Materials Project or the Crystallography Open Database and relaxing it with the learned potential PET-OMat"}, "values": {"host_band_gap_eV": 4.46, "stable_charges": [1, -1], "further_charges_may_be_stable": true, "transition_levels": [{"charges": "+1/-1", "above_valence_band_eV": 0.45, "below_conduction_band_eV": 4.01}]}, "ground_state": {"method": "r²SCAN", "program": "our DFT code", "energy_above_hull_meV_per_atom": 22, "magnetic_order": "none"}, "notes_on_the_results": {"notes": ["VASP then ran DD-RSH-CAM on three of the defect's structures and on the perfect cell, with the atoms held. Those are the states that were stable in r²SCAN or might become so, and the hybrid hasn't tested any other charge. The valence-band top is the perfect cell's highest level, moved by r²SCAN's step from its k-point to the true top, and the gap of 4.5 eV is DD-RSH-CAM's by our DFT code. DD-RSH-CAM's share of exact exchange falls from 100% at short range to 19% at long range, which is the inverse of the crystal's electronic permittivity, and is half way between at 0.4 Å.", "As the Fermi level rises through the gap, the defect's charge goes from +1 to −1. (+1/−1) lies 0.45 eV above the valence-band top and 4.01 eV below the conduction-band bottom. It takes more than one electron at once (negative U), and there the charge 0 lies 0.12 eV higher.", "Counting from the valence-band top, the study from r²SCAN's energies, in HSE06's gap of 3.8 eV, has (0/−1) at 0.23 eV. That puts (0/−1) 3.53 eV below HSE06's conduction-band bottom. That study's energy at a charge of 0 isn't plain r²SCAN's, whose self-interaction tends to spread a carrier. The trapped hole's energy is taken from its orbital, as calculated in the same structure without that carrier.", "At a charge of −1, it has 4 S at 2.37 Å, where Be had 4 S at 2.17 Å. At a charge of +1, it has 4 S at 2.26 to 2.39 Å, where Be had 4 S at 2.17 Å, and lies 0.5 Å off the site, and 2 S atoms have moved 0.7 Å off their sites, and two S have formed a bond of 2.14 Å.", "No starting structure put a second hole into the first one's distortion, so a state with two may lie lower than any here, which would deepen its level or add one."]}, "run_times": {"this_property": ["Our DFT code, r²SCAN DFPT permittivity and Born charges with their ground state (10 atoms, 49 k-points, further k-points of its own for the field's response): 43 s on 4 vCPUs (AMD EPYC).", "Our DFT code, RPA@r²SCAN dielectric matrix at one q-point with its ground state (10 atoms, 9 k-points, 771 empty bands, 150 eV screening cutoff): 24 s on 16 vCPUs (AMD EPYC).", "Our DFT code, DD-RSH-CAM single point (10 atoms, 25 k-points): 17 s on 16 vCPUs (AMD EPYC).", "Our DFT code, DD-RSH-CAM's screened stand-in single point with band energies (10 atoms, 25 k-points, bands at 3 k-points): 89 s on 16 vCPUs (AMD EPYC).", "Our DFT code, r²SCAN single point (10 atoms, 49 k-points): 4 s on 4 vCPUs (Intel Xeon 6975P-C).", "Our DFT code, HSE06 single point with band energies (10 atoms, 25 k-points, bands at 3 k-points): 27 s on 16 vCPUs (AMD EPYC).", "Our DFT code, r²SCAN single point with band energies (10 atoms, 144 k-points, bands at 4 k-points): 11 s on 4 vCPUs (AMD EPYC).", "Our DFT code, r²SCAN DFPT Γ-point phonons, permittivity and Born charges with their ground state (10 atoms, 49 k-points, further k-points of its own for the field's response): 24 s on 16 vCPUs (AMD EPYC).", "pydefect, finite-size charge corrections, 16 runs: 2 to 4 s each on 4 vCPUs (AMD EPYC), summing to 46 s.", "Its runs, timed or not, include those on the perfect crystal, and the semilocal search for the defect's structures."]}}